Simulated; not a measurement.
{"formula": "SrPtZn", "space_group": "Pnma", "property": "orbital make-up of the electronic states", "method": {"name": "r²SCAN, with Löwdin's projections of the states", "program": "our DFT code", "known_error": "In our tests on 61 crystals, our DFT code and VASP agreed within 0.05 eV on a centre and 1 point on a share nine times in ten, but another choice of orbitals often changes a share by 10 to 60% of itself, and typically moves a centre by 0.1 eV, or by 0.3 for an early metal's d and 0.7 for a metal's p."}, "notes": ["Our DFT code projects the states on free atoms' orbitals, made orthogonal by Löwdin's method, and our own script averages over energy, so counts and shares are approximate.", "A shell's centre is the mean energy of the middle 80% of its filled states, over all its element's atoms, and its marks are the means around their 10% and 90% points. Its count includes its share of the bonds, so a formally empty shell has one too.", "In our tests against measurement (in arXiv:1505.05245 and arXiv:2007.11150), r²SCAN put the d states of Zn and Cd 1.6 to 3.2 eV too high.", "Energies are from the Fermi level, and states are counted down to −12 eV, or −17 for Zn 3d. A shell may have gaps between its marks, so its centre is a mean and needn't be a level. Weight in a distant band can pull a mark far out, and the centre too.", "Densities of states are of both spins, and are converged to about 5%, except beside narrow peaks and in dips. Those at the Fermi level are averaged over about 0.1 eV, so beside a steep edge they take in its tail.", "The empty d shell of Sr is projected on for the shares, and not for the counts.", "The d shell of Sr is wide enough to take in part of the neighbours' states, so its weight at the Fermi level can be too high.", "These states are calculated without spin–orbit coupling, which would split Pt 5d."], "caution": "Some of these results are doubtful; see the notes after them.", "structure": {"cell": {"a": 7.448, "b": 4.502, "c": 7.785}, "sites": [["Sr", "4c", 0.0085, 0.25, 0.1935], ["Pt", "4c", 0.2978, 0.25, 0.903], ["Zn", "4c", 0.1652, 0.25, 0.5794]], "relaxed_in": "r²SCAN", "starting_structure": "a calculated one from the Materials Cloud three-dimensional crystals database, as copied in the data set Massive Atomic Diversity"}, "values": {"filled_shells": {"Pt 5d": {"electrons_per_atom": 9.5, "centre_eV": -2.97, "lower_mark_eV": -4.1, "upper_mark_eV": -2.3}, "Zn 3d": {"electrons_per_atom": 10.0, "centre_eV": -7.36, "lower_mark_eV": -7.5, "upper_mark_eV": -7.2}}, "states_at_the_fermi_level_per_eV_per_atom": 0.3, "mean_states_per_eV_per_atom_in_ranges_from_the_fermi_level": {"−1.5 to 0 eV": 0.3, "−0.3 to 0 eV": 0.27, "0 to 0.3 eV": 0.34, "0 to 1.5 eV": 0.55}, "shares_at_the_fermi_level_percent": {"Sr 4d": 35, "Pt 5d": 15, "Zn 3d": 1, "the rest": 49}, "states_at_the_fermi_level_per_eV_per_atom_of_its_element": {"Sr 4d": 0.32, "Pt 5d": 0.13, "Zn 3d": 0.005}}, "ground_state": {"method": "r²SCAN", "program": "our DFT code", "energy_above_hull_meV_per_atom": 6, "magnetic_order": "none"}, "notes_on_the_results": {"notes": ["Within 1.5 eV of the Fermi level the density of states, per eV and atom and averaged over about 0.1 eV, is highest (0.77) at +0.75 eV. Within 1.5 eV of the Fermi level it is lowest (0.20) at −0.55 eV.", "The rest of the states lies in shells that aren't named, such as most elements' outer s, or in no orbital, as between the atoms. At the Fermi level it is so large that the named shells are a poor description. Most metals' empty p shells aren't projected on, so their neighbours' counts and shares take in part of that weight.", "The remaining notes are on the crystal's structure and ground state.", "The crystal lies 6 meV per atom above another structure of this formula, one from Alexandria in space group P6_3/mmc."]}, "run_times": {"this_property": ["Our DFT code, r²SCAN single point with density of states, 2 runs (12 atoms, 200 k-points, 1,215-point k-mesh for the density of states): 26 to 30 s each on 16 vCPUs (AMD EPYC).", "Of these, the runs added for the analysis of the shells (methods run: r²SCAN) used 8.0 vCPU-minutes.", "Of these, the runs added for the analysis of the Fermi level (methods run: r²SCAN) used 6.9 vCPU-minutes.", "A calculation may also rest on runs that weren't added for it."]}}